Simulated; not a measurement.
{"formula": "CaMn(SeO4)2", "space_group": "I-4m2", "property": "magnetic ground state among collinear orders", "method": {"name": "r²SCAN+U (U = 1.7 eV on Mn)", "program": "dft", "known_error": "On oxides and halides with a U in our tests, it told rightly whether a magnet has a net moment or is an antiferromagnet in 158 of 184, missed measured ordered moments by 0.3 μB on average, and gave an order to 10 of 11 that really have none. Its competing phases and elements may have used one too. Put on one zero, their energies agreed within 0.13 meV per atom in nine of ten, but about one magnetic run in fifty ended in another state."}, "notes": ["The moments are spins alone, and a site's is that within a sphere whose radius is about 0.4 of its atom's shortest bond.", "In our tests on oxides of divalent Mn or Ni, the gap in r²SCAN with a U was mostly too narrow, by up to 1.8 eV."], "caution": "Some of these results are doubtful; see the notes after them.", "values": {"magnetic_order": "antiferromagnetic", "kind_of_order_is_decided_in_this_method": true, "net_moment_μB_per_formula_unit": 0.0, "site_moments_μB": {"Mn": [4.44, -4.44]}, "list_of_orders": [{"order": "spins opposed in half of the Mn–Mn pairs at 5.90 Å, all at 6.20 Å and all at 7.10 Å", "energy_meV_per_magnetic_atom": -3.5}, {"order": "the ground state's order (spins opposed in half of the Mn–Mn pairs at 5.90 Å, none at 6.20 Å and all at 7.10 Å)", "energy_meV_per_magnetic_atom": -3.5}, {"order": "spins opposed in half of the Mn–Mn pairs at 5.90 Å, all at 6.20 Å and half at 7.10 Å", "energy_meV_per_magnetic_atom": -2.0}, {"order": "spins opposed in all of the Mn–Mn pairs at 5.90 Å, none at 6.20 Å and none at 7.10 Å", "energy_meV_per_magnetic_atom": -1.0}, {"order": "parallel spins", "energy_meV_per_magnetic_atom": 0}]}, "structure": {"cell": {"a": 7.098, "c": 6.198}, "sites": [["Ca", "2a", 0, 0, 0], ["Mn", "2c", 0, 0.5, 0.25], ["Se", "2b", 0, 0, 0.5], ["Se", "2d", 0, 0.5, 0.75], ["O", "8i", 0.1825, 0, 0.6647], ["O", "8i", 0.3224, 0, 0.0802]], "relaxed_in": "r²SCAN+U (U = 1.7 eV on Mn)", "starting_structure": "a calculated one from the Alexandria database"}, "ground_state": {"method": "r²SCAN+U", "program": "dft", "energy_above_hull_meV_per_atom": 65}, "notes_on_the_results": {"notes": ["By their coarse meshes of k-points, the list's energies can be several meV off.", "Spins are opposed in half of the Mn–Mn pairs at 5.90 Å and in none at 6.20 Å. The spins form alternating (110) layers, 5.0 Å apart.", "This is the lowest state found from five collinear starts. The list's distances and energies, per Mn, are from rougher runs with fewer k-points, on the structure relaxed from parallel spins. With the full k-points, and relaxed only where that promised a gain, this state lies 3.5 meV per Mn below parallel spins. Relaxing this order promised next to no gain, so its structure is the one to which the parallel start relaxed."]}}